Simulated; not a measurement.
{"formula": "FePt2Cu", "space_group": "P4/mmm", "property": "magnetic ground state among collinear orders", "method": {"name": "r²SCAN", "program": "dft", "known_error": "On metals of V to Ni other than oxides and halides in our tests, it told rightly whether a magnet has a net moment or is an antiferromagnet in 82 of 96, made strong magnets' net moments 14% too large on average, and gave moments to 13 of 22 that have no magnetic order."}, "notes": ["The moments are spins alone, and a site's is that within a sphere whose radius is about 0.4 of its atom's shortest bond.", "The values with spin–orbit coupling rest on a further run, with no atom moved and the spins started along c. All the others leave it out.", "r²SCAN puts the magnetic metals Cr, Fe and Co too low in energy beside many of their compounds, so one that has been made can seem unstable, most of all where that element is among its competing phases.", "r²SCAN can give a metal moments that are too large, or that the real one lacks, and can choose the wrong order."], "caution": "Some of these results are doubtful; see the notes after them.", "structure": {"cell": {"a": 3.933, "c": 3.539}, "sites": [["Fe", "1a", 0, 0, 0], ["Pt", "2e", 0, 0.5, 0.5], ["Cu", "1c", 0.5, 0.5, 0]], "relaxed_in": "r²SCAN", "starting_structure": "a calculated one from the Materials Project"}, "values": {"magnetic_order": "antiferromagnetic", "kind_of_order_is_decided_in_this_method": true, "net_moment_μB_per_formula_unit": 0.0, "site_moments_μB": {"Fe": [3.5, -3.5]}, "with_spin_orbit": {"sizes_of_spin_moments_μB": {"Fe": 3.48}}, "without_it_on_the_same_k_points": {"sizes_of_spin_moments_μB": {"Fe": 3.5}}, "list_of_orders": [{"order": "the ground state's order (spins opposed in none of the Fe–Fe pairs at 3.52 Å and all at 3.95 Å)", "energy_meV_per_magnetic_atom": -144}, {"order": "spins opposed in all of the Fe–Fe pairs at 3.52 Å and none at 3.95 Å", "energy_meV_per_magnetic_atom": -131}, {"order": "spins opposed in half of the Fe–Fe pairs at 3.52 Å and none at 3.95 Å", "energy_meV_per_magnetic_atom": -66}, {"order": "spins opposed in none of the Fe–Fe pairs at 3.52 Å and half at 3.95 Å", "energy_meV_per_magnetic_atom": -43}, {"order": "parallel spins", "energy_meV_per_magnetic_atom": 0}]}, "ground_state": {"method": "r²SCAN", "program": "dft", "energy_above_hull_meV_per_atom": 21}, "notes_on_the_results": {"notes": ["By their coarse meshes of k-points, the list's energies can be several meV off.", "The crystal lies 21 meV per atom above another structure of this formula, one from OQMD in space group I4/mmm.", "Spins are parallel out to 3.54 Å, and opposed in all of the Fe–Fe pairs at 3.93 Å and in all at 5.29 Å. The spins form alternating (110) layers, 2.8 Å apart.", "This is the lowest state found from 11 collinear starts. The list's distances and energies, per Fe, are from rougher runs with fewer k-points, on the structure relaxed from parallel spins. With the two compared states relaxed and with the full k-points, this state lies 142 meV per Fe below parallel spins. The list leaves out further states, from −42 up."]}}